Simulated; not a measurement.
{"material": "amorphous Hf₀.₈Mg₀.₂O₁.₈ on monolayer MoS₂", "family": "amorphous insulators on monolayer channels", "design": {"channel": "MoS2", "host": "Hf", "guest": "Mg", "share": 0.2, "nitrogen": 0}, "what": "one periodic stack of amorphous Hf₀.₈Mg₀.₂O₁.₈ and monolayer MoS₂, with two interfaces", "formula": "Hf32Mg8Mo12H8O76S24", "method": "A stack is periodic, with one perfect trigonal prismatic sheet of 12 formula units between the two faces of a film of the insulator. The film was melted and quenched alone by the learned potential PET-MAD, with every mass set to 25 u, and four hydrogens on each face, which extra anions balance (two H₂O in an oxide). Restraints kept it within 21 Å, the anions apart, and each hydrogen on an anion near its face. That potential, with D3's dispersion, laid the sheet on the film and set the stack's height. Then r²SCAN+rVV10 relaxed its atoms for up to about eight steps at Γ, and r²SCAN at one other k-point lined up the sheet and the film's middle by the potentials at their atoms. The insulator's edges are medians over 6 cells of the glass alone, which PET-MAD quenched and r²SCAN relaxed. They are from PBE0 with 1/ε∞ of exact exchange, in one snapshot of PET-MAD's zero-point and 300 K vibrations. The sheet is cut from the 2H crystal, as r²SCAN+rVV10 relaxes that. Its edges are the free sheet's in HSE06, each moved as spin–orbit coupling moves r²SCAN's. The code is our DFT code, but for the crystal, the spin–orbit shifts and the glass's ε∞, which are VASP's.", "check_against_measurements": {"summary": "This method failed its check, against 20 barriers for holes by photoemission on MoS₂ and WS₂ of one or more layers. A change of insulator was 1.31 eV off (root mean square), where 0.5 was allowed and predicting no change gives 1.28. The values were 1.0 eV off, and the worst, one each of TiO₂ and ZnO, 2.5 eV. Three changes of channel on silica were 0.95 eV off, against 0.57. Six conduction edges by internal photoemission were from 0.4 eV too low to 1.4 eV too high. These figures are from before hydrogen was tethered to the anions in the melt. The channel's gap, which the barrier for electrons subtracts, is unchecked, as are the density, the permittivity and the bonds.", "properties": {}}, "caveats": ["The barriers rest on the dipoles of the film's faces, which the potential and the assumed amount of hydrogen set, and the standard errors leave that out. The potential feels no long-range field, and nothing keeps a film unpolarised. So a stack's barriers are for the film's middle, between faces whose own can differ by 2 eV. An insulator that is grown on a sheet may meet it quite differently, and its screening of the sheet's gap isn't included.", "A stack has a gap if r²SCAN gives it over 0.3 eV at its one k-point. The others are averaged in, and the mean is unsound if they are the majority.", "By our own rule, a cell is partly crystallised if its cations' strongest Bragg peak is over half a perfect crystal's. Glassy ones have 0.15 to 0.4 of it, and some lie between.", "The hybrid's gaps of these glasses can miss those of real films by about 2 eV either way. Silica's is 9.9 eV against a measured 8.9 (Afanas'ev and Stesmans, 2000).", "The quick quench leaves defects in some films, such as molecules of water, or silicon with under four anions."], "against_photoemission": "This very pair wasn't compared. In the check's HfO₂ on multilayer MoS₂, the barrier for holes is 0.19 eV above the median of 2 series of measurements (whose values span 0.2 eV). This design may miss by another amount.", "this_stack": {"electron_barrier_ev": 2.883, "hole_barrier_ev": 1.218, "r2scan_gap_at_one_k_point_ev": 2.141}, "mean_of_all_stacks": {"electron_barrier_ev": 2.757, "hole_barrier_ev": 1.343, "percent_with_a_gap": 100.0}, "partly_crystallised": false, "strongest_bragg_peak_of_the_cations": 0.375, "closest_pair_across_without_hydrogen": {"atoms": "S–O", "angstrom": 3.16}, "hydrogens_on_no_anion": 0, "oxygens_with_two_or_more_hydrogens": 1, "quench_ps": 14.7, "structure_from_learned_potential": {"lattice_angstrom": [[11.0, 0.0, 0.0], [-5.5, 9.526, 0.0], [0.0, 0.0, 25.022]], "sites_fractional": [["Mo", 0.1587, 0.668, 0.0602], ["S", 0.8255, 0.335, 0.9978], ["S", 0.8262, 0.3356, 0.1219], ["Mo", 0.3251, 0.001, 0.06], ["S", 0.9926, 0.6682, 0.9978], ["S", 0.9919, 0.6683, 0.1221], ["Mo", 0.1571, 0.167, 0.059], ["S", 0.8255, 0.8351, 0.9981], ["S", 0.8265, 0.836, 0.1223], ["Mo", 0.3234, 0.5016, 0.0599], ["S", 0.991, 0.168, 0.9973], ["S", 0.9927, 0.1689, 0.1218], ["Mo", 0.4924, 0.8367, 0.0612], ["S", 0.1584, 0.5021, 0.9977], ["S", 0.1578, 0.5013, 0.1222], ["Mo", 0.4928, 0.3352, 0.0593], ["S", 0.1585, 0.0005, 0.9975], ["S", 0.1584, 0.0022, 0.1217], ["Mo", 0.66, 0.6686, 0.0605], ["S", 0.3252, 0.3355, 0.9974], ["S", 0.324, 0.3344, 0.1197], ["Mo", 0.8257, 0.002, 0.0601], ["S", 0.492, 0.6699, 0.0001], ["S", 0.4917, 0.668, 0.1225], ["Mo", 0.6594, 0.1684, 0.0601], ["S", 0.3262, 0.8344, 0.9984], ["S", 0.3244, 0.8352, 0.1229], ["Mo", 0.8259, 0.5017, 0.0598], ["S", 0.4925, 0.1676, 0.9977], ["S", 0.4922, 0.1692, 0.1217], ["Mo", 0.9922, 0.8347, 0.0599], ["S", 0.66, 0.5029, 0.9976], ["S", 0.659, 0.5011, 0.122], ["Mo", 0.9923, 0.335, 0.0597], ["S", 0.6585, 0.0014, 0.9984], ["S", 0.6604, 0.0035, 0.1227], ["O", 0.2528, 0.6338, 0.517], ["Mg", 0.9433, 0.2908, 0.7764], ["O", 0.9311, 0.8008, 0.4603], ["Hf", 0.6326, 0.6335, 0.3958], ["O", 0.084, 0.385, 0.378], ["Hf", 0.131, 0.6843, 0.5654], ["O", 0.197, 0.0512, 0.7979], ["O", 0.5765, 0.9197, 0.6988], ["O", 0.648, 0.6697, 0.4803], ["O", 0.0415, 0.963, 0.5983], ["Hf", 0.0524, 0.9694, 0.5121], ["O", 0.1351, 0.9228, 0.3555], ["O", 0.2862, 0.2955, 0.3638], ["O", 0.0928, 0.4207, 0.7246], ["O", 0.8338, 0.1184, 0.4296], ["O", 0.0727, 0.7521, 0.634], ["Mg", 0.4214, 0.274, 0.6782], ["Hf", 0.2957, 0.4855, 0.7057], ["Hf", 0.4818, 0.7989, 0.6336], ["O", 0.5858, 0.3012, 0.7252], ["O", 0.3685, 0.456, 0.5324], ["O", 0.8323, 0.3307, 0.3252], ["O", 0.1178, 0.1797, 0.5286], ["Hf", 0.1219, 0.6785, 0.7065], ["O", 0.7107, 0.0638, 0.3326], ["O", 0.8684, 0.9754, 0.5168], ["Hf", 0.4345, 0.3196, 0.538], ["Hf", 0.8081, 0.9888, 0.715], ["Hf", 0.614, 0.9542, 0.4037], ["Mg", 0.9221, 0.8117, 0.6468], ["Mg", 0.4199, 0.7925, 0.7518], ["Hf", 0.6319, 0.607, 0.6302], ["O", 0.2684, 0.8565, 0.282], ["O", 0.3016, 0.1591, 0.5814], ["Hf", 0.6338, 0.1481, 0.5816], ["O", 0.4828, 0.5455, 0.3322], ["Hf", 0.2749, 0.9263, 0.7964], ["O", 0.2254, 0.3824, 0.6329], ["O", 0.924, 0.4937, 0.6943], ["O", 0.4705, 0.096, 0.6441], ["O", 0.6974, 0.4932, 0.4248], ["O", 0.7505, 0.2593, 0.6425], ["O", 0.0366, 0.6356, 0.3782], ["O", 0.4059, 0.6122, 0.7741], ["O", 0.4139, 0.1579, 0.3369], ["Hf", 0.0657, 0.524, 0.4455], ["Hf", 0.9257, 0.1802, 0.505], ["Hf", 0.2454, 0.813, 0.3706], ["Hf", 0.4435, 0.3457, 0.3087], ["O", 0.3392, 0.8373, 0.5946], ["O", 0.5209, 0.4047, 0.6182], ["O", 0.51, 0.86, 0.4748], ["O", 0.8199, 0.6899, 0.3544], ["O", 0.9673, 0.2378, 0.5849], ["O", 0.846, 0.3945, 0.8016], ["Hf", 0.58, 0.6539, 0.8095], ["O", 0.3007, 0.9457, 0.4323], ["O", 0.4745, 0.0048, 0.7751], ["O", 0.699, 0.5706, 0.7935], ["Hf", 0.2918, 0.1197, 0.4039], ["O", 0.5481, 0.7105, 0.5748], ["O", 0.653, 0.4171, 0.5262], ["Hf", 0.2475, 0.97, 0.6265], ["Hf", 0.9539, 0.8999, 0.382], ["Hf", 0.6505, 0.2839, 0.4653], ["O", 0.7551, 0.8539, 0.6492], ["O", 0.5001, 0.1323, 0.5239], ["O", 0.0769, 0.5084, 0.6067], ["Hf", 0.1268, 0.1253, 0.7444], ["Hf", 0.2939, 0.4852, 0.374], ["Hf", 0.8327, 0.5024, 0.3633], ["O", 0.2222, 0.1175, 0.6725], ["O", 0.2641, 0.893, 0.8736], ["O", 0.0745, 0.3757, 0.4864], ["O", 0.7985, 0.6982, 0.5752], ["Hf", 0.768, 0.475, 0.7402], ["O", 0.7654, 0.2277, 0.5173], ["O", 0.784, 0.1662, 0.7303], ["O", 0.5337, 0.0895, 0.2518], ["O", 0.596, 0.1438, 0.4062], ["O", 0.9849, 0.6026, 0.5056], ["O", 0.9632, 0.9264, 0.718], ["O", 0.9694, 0.13, 0.7807], ["O", 0.7681, 0.6282, 0.6895], ["Hf", 0.7966, 0.6211, 0.5021], ["O", 0.3028, 0.6854, 0.6837], ["O", 0.9669, 0.0601, 0.341], ["O", 0.102, 0.0569, 0.4366], ["O", 0.6318, 0.9739, 0.5895], ["O", 0.256, 0.6412, 0.405], ["Mg", 0.3756, 0.9308, 0.5026], ["Hf", 0.4554, 0.6588, 0.5001], ["O", 0.3747, 0.3133, 0.2378], ["O", 0.234, 0.8969, 0.7059], ["Mg", 0.8509, 0.7633, 0.76], ["O", 0.4309, 0.2577, 0.4575], ["O", 0.7154, 0.8309, 0.7742], ["Hf", 0.5894, 0.1195, 0.7119], ["O", 0.9728, 0.6837, 0.7674], ["O", 0.5785, 0.6873, 0.8836], ["Hf", 0.1178, 0.173, 0.6117], ["O", 0.9839, 0.1536, 0.6752], ["O", 0.4468, 0.8751, 0.3576], ["O", 0.2239, 0.7277, 0.7789], ["O", 0.3102, 0.3261, 0.7346], ["O", 0.4889, 0.6254, 0.6714], ["O", 0.6437, 0.3928, 0.3177], ["O", 0.7099, 0.8377, 0.3926], ["O", 0.4278, 0.5472, 0.4315], ["Mg", 0.1818, 0.4336, 0.5564], ["Hf", 0.6175, 0.1807, 0.3215], ["Mg", 0.7426, 0.8785, 0.5719], ["O", 0.8555, 0.3986, 0.4289], ["Hf", 0.9101, 0.198, 0.3588], ["O", 0.1834, 0.8889, 0.5376], ["Hf", 0.9595, 0.3382, 0.6544], ["H", 0.5136, 0.1262, 0.2203], ["H", 0.2128, 0.9003, 0.2747], ["H", 0.3505, 0.3176, 0.2011], ["H", 0.3654, 0.9259, 0.2708], ["H", 0.0019, 0.6601, 0.8002], ["H", 0.8092, 0.3892, 0.8368], ["H", 0.5522, 0.6926, 0.9198], ["H", 0.2433, 0.9377, 0.9023]]}, "structure_after_r2scan": {"lattice_angstrom": [[11.0, 0.0, 0.0], [-5.5, 9.526, 0.0], [0.0, 0.0, 25.022]], "sites_fractional": [["Mo", 0.1161, 0.6692, 0.0631], ["S", 0.7827, 0.3356, 0.0003], ["S", 0.7826, 0.3353, 0.1253], ["Mo", 0.2826, 0.0021, 0.0628], ["S", 0.9496, 0.6689, 0.0005], ["S", 0.9489, 0.6688, 0.1254], ["Mo", 0.1152, 0.1683, 0.0624], ["S", 0.7827, 0.8353, 0.0005], ["S", 0.7825, 0.8353, 0.1253], ["Mo", 0.2819, 0.5027, 0.0626], ["S", 0.9485, 0.1685, 0.0002], ["S", 0.9492, 0.1686, 0.1251], ["Mo", 0.4495, 0.8365, 0.0633], ["S", 0.1155, 0.5028, 0.0003], ["S", 0.1156, 0.5022, 0.1253], ["Mo", 0.4497, 0.3357, 0.0625], ["S", 0.1158, 0.0016, 0.0002], ["S", 0.116, 0.0026, 0.1251], ["Mo", 0.6162, 0.6687, 0.0628], ["S", 0.2826, 0.3359, 0.0002], ["S", 0.2814, 0.3356, 0.1241], ["Mo", 0.7823, 0.0018, 0.0629], ["S", 0.449, 0.67, 0.0011], ["S", 0.4492, 0.6687, 0.1253], ["Mo", 0.6163, 0.1685, 0.0627], ["S", 0.2828, 0.8354, 0.0009], ["S", 0.2827, 0.8362, 0.1257], ["Mo", 0.7825, 0.5021, 0.0629], ["S", 0.4495, 0.1686, 0.0002], ["S", 0.4499, 0.1688, 0.1246], ["Mo", 0.9492, 0.8355, 0.0629], ["S", 0.6164, 0.5025, 0.0003], ["S", 0.6157, 0.5017, 0.1253], ["Mo", 0.9493, 0.3356, 0.0628], ["S", 0.6157, 0.0017, 0.0004], ["S", 0.6166, 0.0027, 0.1256], ["O", 0.2655, 0.6327, 0.5163], ["Mg", 0.9597, 0.295, 0.7757], ["O", 0.9451, 0.8021, 0.46], ["Hf", 0.6466, 0.6331, 0.3942], ["O", 0.0986, 0.3859, 0.3768], ["Hf", 0.1436, 0.6828, 0.5645], ["O", 0.2065, 0.0466, 0.7972], ["O", 0.5915, 0.921, 0.6977], ["O", 0.6621, 0.6715, 0.4782], ["O", 0.0535, 0.9616, 0.5976], ["Hf", 0.0672, 0.9703, 0.5117], ["O", 0.1477, 0.9239, 0.3549], ["O", 0.2991, 0.2955, 0.3618], ["O", 0.1082, 0.4274, 0.7227], ["O", 0.8466, 0.1182, 0.4285], ["O", 0.0838, 0.7491, 0.6332], ["Mg", 0.435, 0.2718, 0.6774], ["Hf", 0.3106, 0.4849, 0.704], ["Hf", 0.497, 0.7984, 0.6325], ["O", 0.6002, 0.3017, 0.7249], ["O", 0.3818, 0.4552, 0.531], ["O", 0.8459, 0.3319, 0.324], ["O", 0.1321, 0.1805, 0.5281], ["Hf", 0.1333, 0.6711, 0.7045], ["O", 0.7249, 0.0651, 0.3308], ["O", 0.8834, 0.977, 0.5162], ["Hf", 0.4459, 0.317, 0.5372], ["Hf", 0.8211, 0.9899, 0.7143], ["Hf", 0.6276, 0.9549, 0.4027], ["Mg", 0.934, 0.8107, 0.6464], ["Mg", 0.4338, 0.7924, 0.7503], ["Hf", 0.6449, 0.6048, 0.6288], ["O", 0.2735, 0.8557, 0.2809], ["O", 0.3129, 0.1555, 0.5798], ["Hf", 0.6437, 0.1447, 0.5806], ["O", 0.4945, 0.5447, 0.3302], ["Hf", 0.2849, 0.922, 0.7927], ["O", 0.2407, 0.3813, 0.632], ["O", 0.9316, 0.4898, 0.6934], ["O", 0.4825, 0.0958, 0.6437], ["O", 0.713, 0.495, 0.4247], ["O", 0.7612, 0.2534, 0.6416], ["O", 0.0515, 0.6357, 0.3778], ["O", 0.4257, 0.6142, 0.7726], ["O", 0.4275, 0.1588, 0.3365], ["Hf", 0.0797, 0.5238, 0.4447], ["Hf", 0.9387, 0.1808, 0.5044], ["Hf", 0.2599, 0.8146, 0.3704], ["Hf", 0.4568, 0.3449, 0.3077], ["O", 0.3529, 0.8373, 0.5938], ["O", 0.5337, 0.4024, 0.6172], ["O", 0.5229, 0.8591, 0.4727], ["O", 0.8344, 0.6905, 0.3541], ["O", 0.9817, 0.2399, 0.5839], ["O", 0.8619, 0.3986, 0.8009], ["Hf", 0.5956, 0.6585, 0.8104], ["O", 0.3142, 0.9474, 0.4316], ["O", 0.4854, 0.0046, 0.7728], ["O", 0.7135, 0.575, 0.7941], ["Hf", 0.3041, 0.1217, 0.4029], ["O", 0.5606, 0.708, 0.5732], ["O", 0.6649, 0.4171, 0.525], ["Hf", 0.2597, 0.9678, 0.6257], ["Hf", 0.9667, 0.9012, 0.3818], ["Hf", 0.6642, 0.2835, 0.4647], ["O", 0.7661, 0.8533, 0.6485], ["O", 0.5119, 0.1326, 0.5228], ["O", 0.092, 0.5093, 0.6075], ["Hf", 0.1398, 0.1247, 0.744], ["Hf", 0.3084, 0.4868, 0.3728], ["Hf", 0.8481, 0.503, 0.3629], ["O", 0.2351, 0.1169, 0.6716], ["O", 0.2821, 0.8885, 0.8709], ["O", 0.0883, 0.3745, 0.4848], ["O", 0.8102, 0.6981, 0.5738], ["Hf", 0.78, 0.4767, 0.74], ["O", 0.777, 0.2255, 0.5167], ["O", 0.799, 0.1686, 0.7302], ["O", 0.5413, 0.1003, 0.2499], ["O", 0.6105, 0.1445, 0.4054], ["O", 0.9967, 0.601, 0.505], ["O", 0.9749, 0.9266, 0.7171], ["O", 0.9859, 0.1342, 0.7802], ["O", 0.7797, 0.628, 0.689], ["Hf", 0.8092, 0.6208, 0.5009], ["O", 0.3188, 0.6862, 0.6825], ["O", 0.9808, 0.0613, 0.3402], ["O", 0.115, 0.0587, 0.4361], ["O", 0.6445, 0.9721, 0.5877], ["O", 0.2718, 0.6431, 0.4044], ["Mg", 0.3883, 0.9302, 0.5017], ["Hf", 0.4691, 0.6574, 0.4987], ["O", 0.4015, 0.2987, 0.2339], ["O", 0.2436, 0.8929, 0.705], ["Mg", 0.8663, 0.7657, 0.7607], ["O", 0.4429, 0.2579, 0.4562], ["O", 0.7307, 0.835, 0.7751], ["Hf", 0.6047, 0.1209, 0.7107], ["O", 0.9878, 0.6847, 0.766], ["O", 0.5877, 0.6873, 0.8861], ["Hf", 0.1302, 0.172, 0.6111], ["O", 0.9965, 0.1549, 0.6745], ["O", 0.4609, 0.8801, 0.3558], ["O", 0.2366, 0.7234, 0.777], ["O", 0.3225, 0.3256, 0.7341], ["O", 0.5022, 0.6239, 0.6696], ["O", 0.6553, 0.3938, 0.3192], ["O", 0.7211, 0.8366, 0.3907], ["O", 0.4407, 0.5443, 0.4304], ["Mg", 0.1957, 0.4331, 0.5556], ["Hf", 0.6315, 0.1811, 0.3211], ["Mg", 0.7563, 0.8763, 0.5706], ["O", 0.8692, 0.3978, 0.4281], ["Hf", 0.9237, 0.1988, 0.3581], ["O", 0.1948, 0.8862, 0.5369], ["Hf", 0.9705, 0.3365, 0.6538], ["H", 0.4964, 0.1426, 0.23], ["H", 0.2168, 0.9002, 0.2776], ["H", 0.3348, 0.296, 0.2085], ["H", 0.3692, 0.927, 0.2695], ["H", 0.0155, 0.658, 0.7986], ["H", 0.8237, 0.3891, 0.8361], ["H", 0.5304, 0.7003, 0.9118], ["H", 0.2663, 0.9379, 0.899]]}, "definitions": "The barrier for holes is the channel's valence edge less the insulator's, and that for electrons is the insulator's conduction edge less the channel's. By our own rule, the glass's valence edge passes over one filled level for every 20 anions, which in oxides usually puts it 0.2 to 0.7 eV under the highest, and with nitrogen can put it further. Its conduction edge passes over up to as many empty levels that are spread over fewer than ten atoms.", "run_times": ["r²SCAN and HSE06 on the channel in our DFT code, 2 runs (3 to 12 atoms): 8 to 30 s each on 16 vCPUs (AMD EPYC, Intel Xeon).", "melt, quench and vibrations of the glass with PET-MAD, 6 runs (98 atoms): 1,162 to 2,651 s each on 4 vCPUs (AMD EPYC, Intel Xeon).", "r²SCAN relaxation of the glass in our DFT code, 6 runs (98 atoms): 187 to 298 s each on 16 vCPUs (AMD EPYC).", "levels of the glass in our DFT code, once with HSE06 and twice with dielectric-dependent PBE0, 6 runs (98 atoms): 358 to 426 s each on 16 vCPUs (AMD EPYC).", "melt and quench of the film with PET-MAD, 16 runs (124 atoms): 1,850 to 2,844 s each on 4 vCPUs (AMD EPYC).", "relaxation of the sheet on the film with PET-MAD and D3, 16 runs (160 atoms): 450 to 684 s each on 4 vCPUs (AMD EPYC).", "r²SCAN+rVV10 relaxation of the stack in our DFT code, 16 runs (160 atoms): 81 to 270 s each on 16 vCPUs (AMD EPYC, Intel Xeon)."]}